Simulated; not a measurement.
{"step": "Mo(N(CH3)2)4* → Mo(CH3NCH2)(N(CH3)2)3* + H*", "covered_by": "Si*, 25 in the cell, or 14.3 a nm²", "face": "Mo(110)", "about": "Part of a network of reactions for the thermal atomic layer deposition of Mo on itself. The slab was cut from the crystal at rev-vdW-DF2's lattice (a = 3.149 Å), and is 6.7 Å thick, with its lowest 50% of atoms held. In rev-vdW-DF2's tests of this slab with Cl, CO and an adatom, a finer k-mesh than the energies' moved an energy of adsorption by up to 0.03 eV (1.5%), a wider cell (where the site was the same) by 0.02 eV (0.8%), and more held layers by 0.02 eV (0.9%), where the percentages are of those energies' mean size. ", "method": "Plane-wave PAW DFT in our DFT code. rev-vdW-DF2 made the structures and vibrations, from starts that learned potentials proposed, and r²SCAN+rVV10, optB88-vdW and RPBE are single points on those structures. optB88-vdW is close kin to rev-vdW-DF2, so their agreement shows little. RPBE has no dispersion, so it binds large fragments too weakly, to the slab and to each other. A star marks what is adsorbed. Energies are electronic, with no zero-point energy unless they say so. PET-MAD ran with D3 dispersion. The slab is Mo100, with its lowest 50 atoms held, in a cell of 1.75 nm² by 30 Å, with a dipole correction. Its k-mesh is 2×2 shifted for structures and 3×3 for energies, which are extrapolated from a Gaussian smearing of 0.2 eV. Each energy had a search for lower electronic states. rev-vdW-DF2's also tested for a magnet, and the other methods have spin only where it found one. In a bond or a structure the slab's atoms are marked (s) and the layer's (l), and z is from the slab's highest atom under the layer alone. Atoms count as bonded within 1.22 times the sum of their covalent radii plus 0.1 Å, and hollows of different stacking aren't told apart. Wavenumbers are with the slab held still, so by the reduced mass the stretch of a bond to one of its atoms is too low, by up to about half where that atom is much the lighter. The layer is held still too, so the stretch of a heavy atom's bond to one of its light atoms can be several times too low. The layer serves as the surface. Its atoms stay near their places in the lowest arrangement found in which all touch the slab, and none of the slab's moves by over about 1.8 Å. Each energy is taken against that layer alone. Whatever the equation names is added to the whole layer. Whether such a layer would form, or last at a process's temperature, isn't tested here. Each reactant and product is at its lowest found, in a cell of its own with the whole layer. But Mo(N(CH3)2)4* was sought by landing the free molecule, so a lower form may lie behind a barrier. A path may pass through such a form, and the values still count from the given one.", "the_layer_alone_in_rev-vdW-DF2": {"copies_by_their_bonds": {"Si to 3 Mo": 17, "Si to 4 Mo": 5, "Si to 2 Mo": 3}, "contacts_of_bonding_length_between_copies": {"Si–Si": 42}}, "search": "The learned potential PET-MAD began 18 scans and 40 guesses with the bonds half made, and refined the lowest. DFT tried 3 of its lowest paths, and a lower one may exist. Moves between sites are taken to be faster than the step.", "known_errors": ["Against 15 barriers of small molecules on Ru, Rh, Ir and NiAl, derived from measurements (three are those of functionals that match molecular beams, one of them RPBE), the mean absolute error was 0.41 eV (46% of the mean size) in rev-vdW-DF2, 0.50 (55%) in r²SCAN+rVV10, 0.35 (39%) in optB88-vdW and 0.16 (18%) in RPBE. On average rev-vdW-DF2 put the 7 from the gas 0.56 eV (77%) too low, the 5 splittings on the surface 0.29 eV (31%) too low and the 3 recombinations 0.28 eV (22%) too high. In rev-vdW-DF2, 29 differences between them of over 0.2 eV (0.87 on average) were 58% off, and 86% had the right sign. So rev-vdW-DF2 missed our pass mark (0.2 eV and 25%, with differences under 50% off and 85% right in sign). RPBE met it. Trends between faces are barely tested. No measured case had a halogen, a precursor or a large ligand, or was on Mo or a silicide.", "In all 26 whole reactions that were checked against tabulated enthalpies (of metal halides, carbonyls and RuO₄), all four methods put the way from the gaseous precursor to the film too far uphill, by a mean 1.6 to 1.9 eV a molecule (47% to 57% of the mean size). Their spread doesn't show this error, and how it's shared among the steps is unknown.", "That check is of clean faces. Among spectators only two values were checked, water's binding among O on Ru and CO's barrier to burning among O on Rh (with 0.44 of a layer, against the measured 0.5), and the mean absolute error was 0.18 eV (20% of the mean size) in rev-vdW-DF2, 0.33 (37%) in r²SCAN+rVV10, 0.18 (21%) in optB88-vdW and 0.27 (30%) in RPBE. These are too few for a pass.", "A lower arrangement may exist. A fragment that is no step's reactant has seldom had such a start.", "Of 161 random states and tops on covered faces, a search twice as long from another seed found one lower by over 0.1 eV for 29 (18%), by 1.12 eV at most, and only a higher one for 25. It found one for 1 of the 2 that had none.", "In 14 random cases with no spin in the narrower cells, VASP's r²SCAN+rVV10 gave the saddles' heights over their two ends within 0.008 eV of this program's on average (1.0% of their mean size), and 0.04 eV at worst."], "outcome": "The top is a saddle that was converged on DFT's forces, with a negative curvature along its mode. DFT relaxations from its two sides gave the structures before and after it. Those could stop at 0.05 eV/Å, so either may be a shelf and no true minimum.", "top_above_the_reactants_eV": {"covered": {"rev-vdW-DF2": 0.63, "r²SCAN+rVV10": 0.74, "optB88-vdW": 0.67, "RPBE": 0.86, "range": "0.23 eV, 32% of their mean size (0.11 eV without RPBE)"}, "clean": {"rev-vdW-DF2": 0.39, "r²SCAN+rVV10": 0.44, "optB88-vdW": 0.45, "RPBE": 0.21}}, "top_above_the_free_molecule_eV": {"covered": {"rev-vdW-DF2": -0.74, "r²SCAN+rVV10": -0.79, "optB88-vdW": -0.83, "RPBE": 0.69, "range": "1.52 eV, 199% of their mean size (0.09 eV without RPBE)", "signs": "differ, but only by RPBE's"}, "clean": {"rev-vdW-DF2": -3.62, "r²SCAN+rVV10": -3.97, "optB88-vdW": -3.53, "RPBE": -0.26}}, "top_above_the_products_eV": {"covered": {"rev-vdW-DF2": 2.26, "r²SCAN+rVV10": 2.5, "optB88-vdW": 2.12, "RPBE": 0.68, "range": "1.82 eV, 96% of their mean size (0.38 eV without RPBE)"}, "clean": {"rev-vdW-DF2": 1.6, "r²SCAN+rVV10": 1.73, "optB88-vdW": 1.53, "RPBE": 1.33}}, "reaction_energy_eV": {"covered": {"rev-vdW-DF2": -1.63, "r²SCAN+rVV10": -1.76, "optB88-vdW": -1.45, "RPBE": 0.18, "range": "1.94 eV, 155% of their mean size (0.31 eV without RPBE)", "signs": "differ, but only by RPBE's"}, "clean": {"rev-vdW-DF2": -1.2, "r²SCAN+rVV10": -1.3, "optB88-vdW": -1.07, "RPBE": -1.12}}, "rise_of_the_top_from_the_clean_face_eV": {"rev-vdW-DF2": 2.88, "r²SCAN+rVV10": 3.17, "optB88-vdW": 2.69, "RPBE": 0.95, "range": "2.22 eV, 92% of their mean size (0.48 eV without RPBE)", "signs": "agree"}, "rates": {"about": "By transition-state theory, at kT/h over the highest in free energy of the top and the two sides, with no tunnelling, diffusion or count of equivalent paths. Where two fragments meet, a constant is per site, and is to be multiplied by both coverages. The adsorbate's atoms vibrate harmonically on a rigid slab, with imaginary modes and those under 50 cm⁻¹ raised to that, which understates the entropy of what is loosely bound. They leave out the layer's own vibrations and the entropy of its arrangements.", "°C": [200, 300, 400], "forward": {"rev-vdW-DF2_zero_point_change_to_the_top_eV": -0.12, "rev-vdW-DF2_prefactor_over_the_top_at_300_°C_per_s": "1.1e+12", "log10_rate_constant_per_s": {"rev-vdW-DF2": [6.6, 7.6, 8.3], "r²SCAN+rVV10": [5.4, 6.6, 7.4], "optB88-vdW": [6.2, 7.3, 8.0], "RPBE": [4.2, 5.6, 6.4], "range": [2.4, 2.0, 1.9], "range_without_RPBE": [1.2, 1.0, 0.9]}}, "backward": {"rev-vdW-DF2_zero_point_change_to_the_top_eV": -0.15, "rev-vdW-DF2_prefactor_over_the_top_at_300_°C_per_s": "1.5e+17", "log10_rate_constant_per_s": {"rev-vdW-DF2": [-5.6, -1.4, 1.5], "r²SCAN+rVV10": [-8.2, -3.6, -0.3], "optB88-vdW": [-4.1, -0.2, 2.6], "RPBE": [11.3, 12.5, 13.1], "range": [19.5, 16.1, 13.4], "range_without_RPBE": [4.1, 3.4, 2.9]}}, "from_the_gas": {"about": "Of an ideal gas that is trapped at every collision, and then either leaves or takes this step, on 15 sites a nm².", "collisions_per_site_and_s_at_10_Pa": [4900.0, 4400.0, 4100.0], "log10_chance_per_collision": {"rev-vdW-DF2": [0.0, 0.0, -0.2], "r²SCAN+rVV10": [0.0, 0.0, -0.1], "optB88-vdW": [0.0, 0.0, 0.0], "RPBE": [-12.8, -11.4, -10.6], "range": [12.8, 11.4, 10.6], "range_without_RPBE": [0.0, 0.0, 0.2]}}}, "in_rev-vdW-DF2": {"apart": {"Mo(N(CH3)2)4*": "no bond to the slab", "Mo(CH3NCH2)(N(CH3)2)3*": "Mo to 4 Si; C to 1 Si; N to 1 Si (×2)", "H*": "H to 1 Si"}, "along_the_path": {"before": {"eV_against_the_top_on_the_structures_mesh": -0.67, "parting_C2–H5_Å": 1.11, "bonded": "no bond to the slab"}, "top": {"eV_against_the_top_on_the_structures_mesh": 0.0, "parting_C2–H5_Å": 1.73, "bonded": "H to 1 Si"}, "after": {"eV_against_the_top_on_the_structures_mesh": -0.62, "parting_C2–H5_Å": 3.16, "bonded": "C to 1 Si; H to 1 Si"}}, "at_the_top": {"bonds_to_the_slab_Å": {"H5–Si(l)": [1.57]}, "own_bonds_Å": {"Mo1–N6": 2.02, "C2–N6": 1.33, "N6–C7": 1.47, "Mo1–N15": 1.94, "C11–N15": 1.46, "N15–C16": 1.46, "Mo1–N24": 1.91, "C20–N24": 1.46, "N24–C25": 1.46, "Mo1–N33": 1.91, "C29–N33": 1.46, "N33–C34": 1.46}, "bader_charge_e": 0.18, "bader_charges_e": {"Mo1": 1.85, "C2": 0.47, "N6": -1.17, "C7": 0.3, "C11": 0.32, "N15": -1.03, "C16": 0.33, "C20": 0.3, "N24": -1.05, "C25": 0.32, "C29": 0.31, "N33": -1.07, "C34": 0.32}, "work_function_eV": {"the_layer_alone": 4.99, "with_it": 3.15}, "wavenumbers_cm-1": "204i 28 38 48 51 55 65 80 90 94 95 107 110 120 130 135 162 167 188 194 204 211 220 231 242 267 282 296 300 326 338 341 352 389 546 549 559 567 589 679 748 853 920 926 932 935 1013 1017 1024 1046 1048 1055 1058 1086 1092 1095 1103 1123 1136 1146 1208 1221 1228 1237 1316 1375 1381 1382 1386 1399 1401 1406 1407 1413 1420 1422 1426 1429 1430 1433 1434 1438 1440 1448 1449 1450 1455 1536 2872 2876 2877 2882 2883 2899 2908 2915 2922 2926 2939 2940 2946 2970 2978 2985 2998 3003 3022 3023 3024 3026 3096", "structure_Å": "Mo1 0.00 0.00 6.44; C2 1.09 2.27 4.84; H3 1.80 1.53 4.46; H4 1.36 3.33 4.79; H5 0.27 2.41 3.33; N6 0.15 1.87 5.69; C7 -0.85 2.87 6.07; H8 -1.36 2.58 7.00; H9 -0.37 3.85 6.21; H10 -1.60 2.96 5.26; C11 0.00 -0.65 9.34; H12 0.94 -1.11 9.71; H13 -0.63 -1.44 8.93; H14 -0.52 -0.20 10.21; N15 0.27 0.37 8.33; C16 1.09 1.45 8.86; H17 1.28 2.21 8.09; H18 2.06 1.08 9.23; H19 0.58 1.94 9.71; C20 -2.29 -1.56 5.39; H21 -1.48 -1.86 4.71; H22 -2.69 -2.46 5.89; H23 -3.09 -1.11 4.77; N24 -1.81 -0.59 6.38; C25 -2.89 -0.05 7.20; H26 -3.44 -0.87 7.69; H27 -3.61 0.51 6.58; H28 -2.49 0.61 7.98; C29 2.75 -0.81 6.01; H30 2.81 0.26 6.28; H31 3.23 -0.92 5.02; H32 3.32 -1.38 6.76; N33 1.36 -1.25 5.95; C34 1.22 -2.68 5.73; H35 1.65 -2.96 4.75; H36 1.76 -3.25 6.51; H37 0.17 -2.98 5.73; Si(l) -0.63 2.17 2.06"}}, "notes": ["Mo(N(CH3)2)4* is bound differently on the clean face (Mo to 4 Mo; N to 1 Mo (×3)), so the two faces' values are of unlike states.", "Mo(N(CH3)2)4* is taken as it lands from the gas, with no full bond from its Mo to the slab. A form with one may be much lower, and may be the one in which it lands on another face.", "Some of the clean face's values are from a cell of another width.", "The two faces' tops are bound in unlike ways, so their difference includes a change of path."], "doubts": ["Some of these results are doubtful; see the notes after them."], "notes_on_the_results": {"doubts": ["Mo(N(CH3)2)4* has no bond to the surface, but a Bader charge of +0.48 e in rev-vdW-DF2. The energy of such a transfer of charge depends on the cell's area, and these functionals tend to overstate it.", "In rev-vdW-DF2 1 of 4 starts of Mo(N(CH3)2)4* on the clean face didn't stay as they were. The lowest of those became Mo(N(CH3)2)3* + N(CH3)2*, 0.15 eV above the given state, which may be short-lived.", "In rev-vdW-DF2 1 of 4 starts of Mo(CH3NCH2)(N(CH3)2)3* didn't stay as they were. The lowest of those moved an atom of the surface by 1.9 Å, 0.32 eV above the given state.", "H* moves distant atoms of the slab or the layer by up to 1.19 Å, so its energy may include a change of the face itself."]}, "run_times": ["a search for a fragment's layers with the learned potential PET-MAD (137 atoms): 3,176 s on 16 vCPUs (AMD EPYC).", "anneals by molecular dynamics, and relaxations with a learned potential, and not DFT, 3 runs (125 to 130 atoms): 106 to 159 s each on one shared H100.", "relaxations with a learned potential, and not DFT, 3 runs (125 to 130 atoms): 2 to 4 s each on one shared H100.", "rev-vdW-DF2 relaxation of a slab in our DFT code, 16 runs (125 to 130 atoms): 150 to 673 s each on 16 vCPUs (AMD EPYC, Intel Xeon).", "rev-vdW-DF2 single point on a slab in our DFT code, with a search for lower electronic states, 2 runs (125 atoms): 66 to 1,086 s each on 16 vCPUs (AMD EPYC, Intel Xeon).", "a search for a fragment's poses with the learned potential PET-MAD (162 atoms): 1,782 s on 16 vCPUs (AMD EPYC).", "a search for a step's saddles with the learned potential PET-MAD (162 atoms): 3,242 s on 16 vCPUs (Intel Xeon).", "a run of our DFT code that needed more memory, 9 runs (125 to 162 atoms): 315 to 1,966 s each on 16 vCPUs (AMD EPYC, Intel Xeon).", "rev-vdW-DF2 search for a saddle and its ends in our DFT code, with the learned potential PET-MAD choosing the steps (162 atoms): 9,183 s on 32 vCPUs (Intel Xeon).", "rev-vdW-DF2 single point on a slab in our DFT code, with a search for lower electronic states, 2 runs (125 to 162 atoms): 404 to 509 s each on 32 vCPUs (AMD EPYC, Intel Xeon).", "r²SCAN+rVV10 single point on a slab in our DFT code, with a search for lower electronic states, 2 runs (125 to 162 atoms): 597 to 1,290 s each on 16 vCPUs (AMD EPYC, Intel Xeon).", "optB88-vdW single point on a slab in our DFT code, with a search for lower electronic states, 2 runs (125 to 162 atoms): 114 to 506 s each on 16 vCPUs (AMD EPYC, Intel Xeon).", "RPBE single point on a slab in our DFT code, with a search for lower electronic states, 2 runs (125 to 162 atoms): 94 to 150 s each on 16 vCPUs (AMD EPYC).", "rev-vdW-DF2 force constants of an adsorbate by finite differences in our DFT code, 7 runs (162 atoms): 2,042 to 5,664 s each on 32 vCPUs (AMD EPYC, Intel Xeon)."]}